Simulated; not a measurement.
{"formula": "Na2CdPdF6", "space_group": "P2_1/c", "property": "spin–orbit splittings at the band edges", "method": {"name": "r²SCAN with spin–orbit coupling", "program": "dft", "known_error": "In our tests on 11 semiconductors with no atom heavier than tellurium, r²SCAN's split-off energies were typically 5% under the measured ones (in Carrier and Wei, arXiv:cond-mat/0403409), while its gaps are usually too narrow, and its spin splittings have had only one test against measurement (Sakano et al., arXiv:1205.3005)."}, "notes": ["The bands, and so the gap, were made self-consistent with spin–orbit coupling, with no atom moved.", "The crystal has an inversion, which with time reversal keeps every level twofold, so no band's spins are split.", "Coordinates of k are in the reciprocal axes of the conventional cell.", "The remaining notes are on the crystal's structure and ground state.", "In our tests on compounds of Rh, Ir, Pd, Pt or Au with oxygen or a halogen, the gap in r²SCAN was typically 30 to 50% narrower than HSE06's, which may itself be too wide."], "structure": {"cell": {"a": 5.242, "b": 5.599, "c": 10.892, "beta": 116.38}, "sites": [["Na", "4e", 0.2848, 0.0636, 0.7535], ["Cd", "2a", 0, 0, 0], ["Pd", "2d", 0.5, 0, 0.5], ["F", "4e", 0.0426, 0.091, 0.1958], ["F", "4e", 0.3308, 0.696, 0.0978], ["F", "4e", 0.4132, 0.2175, 0.0831]], "relaxed_in": "r²SCAN", "starting_structure": "a calculated one from the Alexandria database"}, "values": {"r²SCAN_gap_without_the_coupling_eV": 1.97, "r²SCAN_gap_with_the_coupling_eV": 1.91, "valence_top_at": "Γ", "conduction_bottom_at": "near k = (0.33, 0.5, 0)", "valence_spin_splitting_meV": 0, "valence_spin_splitting_coefficient_α_eV_Å": 0, "conduction_spin_splitting_meV": 0, "conduction_spin_splitting_coefficient_α_eV_Å": 0}, "ground_state": {"method": "r²SCAN", "program": "dft", "energy_above_hull_meV_per_atom": 66, "magnetic_order": "none"}, "notes_on_the_results": {"notes": ["Without the coupling, neither edge is a threefold level that lies clear of the other bands, so no split-off energy is given."]}, "run_times": {"this_property": ["r²SCAN+SOC single point with band energies (20 atoms, 36 k-points, with a search for the band edges over many further k-points): 26 s on 16 vCPUs (Intel Xeon)."]}}